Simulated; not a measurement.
{"formula": "CeU3Np2S6", "space_group": "C2/m", "property": "magnetic ground state among collinear orders", "method": {"name": "r²SCAN", "program": "dft", "known_error": "On compounds of Ce, Yb and the actinides in our tests, it told rightly whether a magnet has a net moment or is an antiferromagnet in 29 of 41, and gave moments to 30 of 43 that have no magnetic order."}, "notes": ["The moments are spins alone, and a site's is that within a sphere whose radius is about 0.4 of its atom's shortest bond.", "A label such as U1 counts that element's sites, in the structure's order.", "The values with spin–orbit coupling rest on a further run, with no atom moved and the spins started along c. All the others leave it out. A small change in Ce's spin doesn't show that the coupling matters little.", "r²SCAN leaves the 4f electron of trivalent Ce at the Fermi level, which can make an insulator a metal. A partly filled 4f shell has several states in r²SCAN, and a calculation can end in one that is up to 0.1 eV per atom above the lowest.", "A partly filled 5f shell has several states in r²SCAN, and a calculation can end in one that is up to 0.1 eV per atom above the lowest, with another gap and another ranking of the magnetic orders. In our tests, r²SCAN's volumes for metals with moments on uranium, plutonium or americium ran from 6% too small to 15% too large.", "The moments on uranium and neptunium are the spins alone, without the orbital moment, which opposes the spin and is usually as large or larger. The real moments on uranium and neptunium, and their order, may be quite different, and in many such metals they vanish.", "DFT can miss strong correlation in the 5f bands of uranium and neptunium, so the real states at the Fermi level may be quite different.", "r²SCAN can give a metal moments that are too large, or that the real one lacks, and can choose the wrong order.", "The moment on Ce is the spin alone, without the orbital moment, which opposes the spin and is usually larger."], "caution": "Some of these results are doubtful; see the notes after them.", "values": {"magnetic_order": "ferrimagnetic", "kind_of_order_is_decided_in_this_method": false, "net_moment_μB_per_formula_unit": 1.25, "magnetisation_T": 0.054, "site_moments_μB": {"Ce": 0.95, "U1": -2.31, "U2": -2.3, "Np": 3.68}, "spin_polarisation_at_fermi_level_percent": -9, "with_spin_orbit": {"sizes_of_spin_moments_μB": {"Ce": 0.9, "U": 2.11, "Np": 3.49}, "net_spin_moment_μB_per_formula_unit": 1.31}, "without_it_on_the_same_k_points": {"sizes_of_spin_moments_μB": {"Ce": 0.89, "U": 2.39, "Np": 3.66}, "net_spin_moment_μB_per_formula_unit": 0.57}, "list_of_orders": [{"order": "the ground state's order (spins opposed in none of the U2–U2 pairs at 3.89 Å, none of the U1–U2 pairs at 3.91 Å, none of the Np–Np pairs at 3.92 Å, all of the Np–U2 pairs at 4.03 Å, all at 5.61 Å, all of the Np–U1 pairs at 5.63 Å and all of the Np–U2 pairs at 5.65 Å) with another filling of the orbitals", "energy_meV_per_magnetic_atom": -42}, {"order": "spins opposed in all of the U2–U2 pairs at 3.89 Å, half of the U1–U2 pairs at 3.91 Å, 2/3 of the Np–Np pairs at 3.92 Å, none of the Np–U2 pairs at 4.03 Å, all at 5.61 Å, none of the Np–U1 pairs at 5.63 Å and all of the Np–U2 pairs at 5.65 Å", "energy_meV_per_magnetic_atom": -22}, {"order": "spins opposed in none of the U2–U2 pairs at 3.89 Å, none of the U1–U2 pairs at 3.91 Å, all of the Np–Np pairs at 3.92 Å, half of the Np–U2 pairs at 4.03 Å, half at 5.61 Å, half of the Np–U1 pairs at 5.63 Å and half of the Np–U2 pairs at 5.65 Å", "energy_meV_per_magnetic_atom": -17.7}, {"order": "Ce opposed to U and Np", "energy_meV_per_magnetic_atom": -4.1}, {"order": "the ground state's order (spins opposed in none of the U2–U2 pairs at 3.89 Å, none of the U1–U2 pairs at 3.91 Å, none of the Np–Np pairs at 3.92 Å, all of the Np–U2 pairs at 4.03 Å, all at 5.61 Å, all of the Np–U1 pairs at 5.63 Å and all of the Np–U2 pairs at 5.65 Å)", "energy_meV_per_magnetic_atom": 0}]}, "structure": {"cell": {"a": 6.791, "b": 11.771, "c": 7.101, "beta": 108.99}, "sites": [["Ce", "2a", 0, 0, 0], ["U", "2d", 0, 0.5, 0.5], ["U", "4h", 0, 0.1651, 0.5], ["Np", "4g", 0, 0.3336, 0], ["S", "4i", 0.2503, 0, 0.7465], ["S", "8j", 0.2444, 0.3314, 0.7456]], "relaxed_in": "r²SCAN", "starting_structure": "a calculated one from the Alexandria database"}, "ground_state": {"method": "r²SCAN", "program": "dft", "energy_above_hull_meV_per_atom": 6}, "notes_on_the_results": {"notes": ["By their coarse meshes of k-points, the list's energies can be several meV off.", "The polarisation is averaged over about 0.1 eV, and is negative since it favours the minority spin.", "The magnetic order is undecided, since the states that were compared may fill their orbitals differently. The values are for the one that ends lowest. U and Np spins are parallel out to 3.94 Å, and opposed in all of the Np–U2 pairs at 4.04 Å and in all of the Np–U1 pairs at 4.05 Å. The pairs of U and Np spins that S bridges at over 140° are Np–S–U at 5.61 to 5.66 Å (178 to 179°), all opposed.", "This is the lowest state, but for one that is told of below, found from 40 collinear starts. The list's distances and energies, per Ce or U or Np atom, are from rougher runs with fewer k-points, on the structure relaxed from parallel spins. The lowest of them had no final run. Some spins of a parallel start turned over by themselves, so there is no relaxed parallel state to compare with. The list leaves out further states, from −16.7 up.", "An earlier run with moments ended about 21 meV per atom below the ground state that is given, in a state of the electrons that the final runs didn't find again. So the crystal's energy is probably too high by about that, and the differences between its magnetic orders are in doubt.", "Spin–orbit coupling takes the ground state's density of states at the Fermi level from 0.69 to 0.87 per eV per atom. So large a change may come from a sharp peak, and is then unreliable."]}}